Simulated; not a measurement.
{"formula": "Cu2Al2SeS3", "space_group": "C2", "property": "point defect", "of": {"defect": "F on S's site", "site": ["S", "4c", 0.2501, 0.2652, 0.7413]}, "method": {"name": "r²SCAN supercell at one k-point, searched from several starting structures in PBEsol, corrected for its size, and set against HSE06's band edges", "program": "VASP 6.6.1, with our DFT code for the band edges and the permittivity, and pydefect 0.10.1 for the correction", "known_error": "Twenty donors' levels were 0.15 eV from measured ones on average, but the seven deeper than 0.1 eV were 0.4 off and the worst 1.4; formation energies were 0.5 eV off for Schottky and Frenkel pairs, nearly all in halides, and a like calculation of neutral oxygen vacancies was 0.8 eV off."}, "notes": ["Charges from +1 to −1 were calculated, in a supercell of 48 atoms whose images lie 10.0 Å apart. There, at one mean-value k-point, away from Γ, VASP relaxed nine defect structures with PBEsol, and then, with r²SCAN, the best at each charge that the defect held. A relaxation stops, often at its first step in the second functional, once it is predicted to gain under 4 meV more in the first or 8 meV in the second, and that gain is counted. One that runs out of steps may have up to 50 meV left. The size correction (after Kumagai and Oba) uses a static permittivity of 8.1 to 8.4 by axis. Of two sites it is on the one that is lowest at a charge of +1, by 0.02 eV in PBEsol. Its other charges were started only there, and on another site its levels may differ.", "F₂ is taken as no richer than at 1000 K and 1 bar, and all else is at 0 K.", "The remaining notes are on the crystal's structure and ground state.", "r²SCAN puts Cu's and Ag's filled d levels too high, so such a compound's gap is typically 0.6 to 1.1 eV too narrow, and can close."], "caution": "Some of these results are doubtful; see the notes after them.", "values": {"host_band_gap_eV": 2.85, "stable_charges": [1, -1], "transition_levels": [{"charges": "+1/-1", "above_valence_band_eV": 2.07, "below_conduction_band_eV": 0.78}], "formation_energy_with_fermi_level_at_valence_band_top_eV": {"+1": 0.63, "0": 2.96, "-1": 4.78}, "formation_energy_with_fermi_level_in_mid_gap_eV": 2.06, "growth_for_these_energies": {"favours_the_defect": "most", "chemical_potentials_from_elements_at_0_K_eV": {"F": -4.82, "S": -1.43}, "in_equilibrium_with": ["the phases into which the crystal would decompose, in its place", "elemental Cu", "solid CuAlS₂ from the Materials Project", "solid AlF₃ from the Materials Project", "solid CuAl₅Se₈ (structure by analogy)"]}}, "structure": {"cell": {"a": 11.871, "b": 5.365, "c": 5.369, "beta": 116.57}, "sites": [["Cu", "4c", 0.1321, 0, 0.8676], ["Al", "4c", 0.1274, 0.5205, 0.3839], ["Se", "2a", 0, 0.2625, 0], ["S", "2b", 0, 0.7578, 0.5], ["S", "4c", 0.2501, 0.2652, 0.7413]], "relaxed_in": "r²SCAN", "starting_structure": "a calculated one from the Open Quantum Materials Database"}, "ground_state": {"method": "r²SCAN", "program": "our DFT code", "energy_above_hull_meV_per_atom": 5, "magnetic_order": "none"}, "notes_on_the_results": {"notes": ["Aligned by the mean electrostatic potential, HSE06's valence-band top lies 0.79 eV below r²SCAN's, and its conduction-band bottom 0.03 eV above r²SCAN's, whose gap is 2.03 eV with the supercell's settings. Unless it is said below, a deep level stays put while those edges move, so its depth changes by that edge's shift.", "The level (+1/−1) takes more than one electron at once (negative U), and there the charge 0 lies 0.26 eV higher.", "At a charge of +1, it has 2 Al at 1.86 Å, where S had 2 Al at 2.27 Å and 2 Cu at 2.30 Å (of which 2 Cu are now 3.55 Å away), and lies 0.8 Å off the site. At a charge of −1, it has 1 Al at 1.75 Å and 1 Cu at 2.39 Å, where S had 2 Al at 2.27 Å and 2 Cu at 2.30 Å (of which 1 Cu is now 2.64 Å away and 1 Al is now 3.07 Å away), and lies 1.0 Å off the site.", "These energies put the crystal 5 meV per atom above its competing phases of other formulas, which is within the functional's error, so it is taken as level with them, which narrows the chemical potentials' range or fixes them.", "At a charge of −1 the defect can capture a hole from the valence-band top, which frees 1.82 eV. Its luminescence isn't settled, since with the atoms held the charge of 0 didn't stay on the defect, so these numbers are only for information. The atoms then rearrange, by 9.5 amu^½ Å in mass-weighted distance, and give 0.94 eV to phonons, so the emission peaks at 0.88 eV. Of that relaxation, 0.05 eV is the correction for the cell's size, mostly for the ions' polarisation beyond it. The motion and its forces are only those within the cell. An atom moves by 1.5 Å or more, so that distance is too long if a like site lies nearer. By the forces that set off that motion, the phonons' mean energy is 13 meV, and so the Huang–Rhys factor is 73. That makes the band 0.26 eV wide at half its height in the cold, and 0.52 eV at 300 K. The two states' parabolas cross 0.21 eV up, which is the classical barrier to capture without light. Any error in HSE06's gap passes into these energies. This capture is at the level (0/−1), 1.82 eV above the valence-band top and 1.03 eV below the conduction-band bottom. That isn't among the levels above, since the state at a charge of 0 misses being stable by 0.26 eV where it comes nearest. In that state, with one unpaired electron and 38% of the atoms' spin on one Al, it has 2 Al at 1.76 to 1.94 Å, where S had 2 Al at 2.27 Å and 2 Cu at 2.30 Å (of which 2 Cu are now 3.32 to 3.39 Å away), and lies 0.9 Å off the site.", "Only the nearest neighbours are listed, so longer bonds may be left out. HSE06 often makes so wide a gap too narrow, by a few tenths of an eV or, in the widest, by over 2 eV, so levels may lie further from one edge or both than is given, and one just inside the true gap may be missed. The edges' error also passes into the formation energies of charged states, and of those with a shallow or localised carrier."]}, "run_times": {"this_property": ["Our DFT code, r²SCAN single point (8 atoms, 60 k-points): 7 s on 4 vCPUs (AMD EPYC).", "Our DFT code, HSE06 single point with band energies (8 atoms, 60 k-points, bands at 2 k-points): 55 s on 16 vCPUs (AMD EPYC).", "Our DFT code, r²SCAN single point with band energies (8 atoms, 128 k-points, bands at 4 k-points): 12 s on 4 vCPUs (AMD EPYC).", "Our DFT code, r²SCAN DFPT Γ-point phonons, permittivity and Born charges with their ground state (8 atoms, 96 k-points, further k-points of its own for the field's response): 36 s on 16 vCPUs (AMD EPYC).", "pydefect, finite-size charge corrections, 13 runs: 2 to 3 s each on 4 vCPUs (AMD EPYC), summing to 27 s.", "Its runs, timed or not, include those on the perfect crystal, and any on an element, but not those behind its hull of competing phases."]}}